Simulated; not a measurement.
{"formula": "C32H22F2N6NiS4", "space_group": "P-1", "property": "electric field gradients and quadrupole couplings", "method": {"name": "r²SCAN+rVV10", "program": "our DFT code", "known_error": "In our tests on 74 crystals, 83 quadrupole couplings of various elements lay typically 10% from the measured ones, and within 25% four times in five, though small ones can be far off."}, "notes": ["The gradients are for atoms at rest. Vzz is the tensor's principal value of largest size. A coupling is the size of eQVzz/h, for the isotope's tabulated quadrupole moment Q (Stone, IAEA, INDC(NDS)-0833, 2021). A site's number counts its element's sites in the structure's order.", "The gradient at Ni is less sure than the known error says. In our repeats of gradients over 0.3 × 10²¹ V/m² that passed our other checks, our DFT code's and VASP's sizes differed by over a quarter at 17 of 48 sites of Ni and 12 of 44 of Ir, against 4% of all others.", "Our tests had no ²H, and no ¹⁴N in a molecule. Where water or a CH₃, NH₃ or NH₄ group turns, a measured coupling is an average, and can be far smaller."], "caution": "Some of these results are doubtful; see the notes after them.", "structure": {"cell": {"a": 6.839, "b": 8.848, "c": 13.006, "alpha": 72.15, "beta": 76.33, "gamma": 84.18}, "sites": [["Ni", "1a", 0, 0, 0], ["C", "2i", 0.0133, 0.7332, 0.4405], ["C", "2i", 0.0363, 0.4268, 0.7053], ["C", "2i", 0.1462, 0.6411, 0.2807], ["C", "2i", 0.1697, 0.335, 0.5438], ["C", "2i", 0.1894, 0.4147, 0.6171], ["C", "2i", 0.1723, 0.7211, 0.3532], ["C", "2i", 0.1875, 0.8283, 0.8654], ["C", "2i", 0.2288, 0.2356, 0.2696], ["C", "2i", 0.2655, 0.7364, 0.7933], ["C", "2i", 0.2594, 0.2823, 0.1548], ["C", "2i", 0.2699, 0.0805, 0.3253], ["C", "2i", 0.2857, 0.8057, 0.6787], ["C", "2i", 0.3299, 0.577, 0.8321], ["C", "2i", 0.33, 0.1707, 0.0983], ["C", "2i", 0.3669, 0.0163, 0.1577], ["C", "2i", 0.3652, 0.8048, 0.3308], ["N", "2i", 0.2978, 0.8663, 0.5846], ["N", "2i", 0.3385, 0.9746, 0.2686], ["N", "2i", 0.3863, 0.4459, 0.8622], ["H", "2i", 0.0347, 0.7954, 0.4969], ["H", "2i", 0.0611, 0.4863, 0.7622], ["H", "2i", 0.1753, 0.3192, 0.3164], ["H", "2i", 0.2305, 0.4044, 0.109], ["H", "2i", 0.2695, 0.6316, 0.2127], ["H", "2i", 0.2956, 0.3281, 0.4766], ["H", "2i", 0.255, 0.0358, 0.4141], ["H", "2i", 0.354, 0.2043, 0.0092], ["H", "2i", 0.4079, 0.8034, 0.4067], ["H", "2i", 0.4185, 0.922, 0.12], ["H", "2i", 0.488, 0.755, 0.2795], ["S", "2i", 0.1275, 0.0272, 0.8243], ["S", "2i", 0.1294, 0.7601, 0.0067], ["F", "2i", 0.365, 0.4838, 0.602]], "relaxed_in": "r²SCAN+rVV10", "starting_structure": "a measured one from the Crystallography Open Database"}, "values": {"sites": {"Ni": {"Vzz_1e21_V_per_m2": -15.1, "asymmetry": 0.15, "isotope": "61Ni", "quadrupole_coupling_size_MHz": 59.2, "highest_NQR_line_MHz": 29.7}, "C1": {"Vzz_1e21_V_per_m2": 2.96, "asymmetry": 0.03}, "C2": {"Vzz_1e21_V_per_m2": 2.28, "asymmetry": 0.21}, "C3": {"Vzz_1e21_V_per_m2": 3.12, "asymmetry": 0.05}, "C4": {"Vzz_1e21_V_per_m2": 2.26, "asymmetry": 0.23}, "C5": {"Vzz_1e21_V_per_m2": -4.49, "asymmetry": 0.76}, "C6": {"Vzz_1e21_V_per_m2": 1.88, "asymmetry": 0.82}, "C7": {"Vzz_1e21_V_per_m2": 2.66, "asymmetry": 0.43}, "C8": {"Vzz_1e21_V_per_m2": 3.03, "asymmetry": 0.12}, "C9": {"Vzz_1e21_V_per_m2": -2.57, "asymmetry": 0.64}, "C10": {"Vzz_1e21_V_per_m2": 4.2, "asymmetry": 0.05}, "C11": {"Vzz_1e21_V_per_m2": -3.43, "asymmetry": 0.56}, "C12": {"Vzz_1e21_V_per_m2": -3.5, "asymmetry": 0.06}, "C13": {"Vzz_1e21_V_per_m2": -3.41, "asymmetry": 0.07}, "C14": {"Vzz_1e21_V_per_m2": 3.4, "asymmetry": 0.26}, "C15": {"Vzz_1e21_V_per_m2": -3.26, "asymmetry": 0.64}, "C16": {"Vzz_1e21_V_per_m2": 4.2, "asymmetry": 0.34}, "N1": {"Vzz_1e21_V_per_m2": -7.09, "asymmetry": 0.52, "Vzz_axis": "towards a neighbouring C", "isotope": "14N", "quadrupole_coupling_size_MHz": 3.5, "highest_NQR_line_MHz": 3.09}, "N2": {"Vzz_1e21_V_per_m2": -2.09, "asymmetry": 0.05, "Vzz_axis": "at 85° to its shortest bond (to C)", "isotope": "14N", "quadrupole_coupling_size_MHz": 1.03, "highest_NQR_line_MHz": 0.786}, "N3": {"Vzz_1e21_V_per_m2": -7.21, "asymmetry": 0.55, "Vzz_axis": "towards a neighbouring C", "isotope": "14N", "quadrupole_coupling_size_MHz": 3.57, "highest_NQR_line_MHz": 3.16}, "H1": {"Vzz_1e21_V_per_m2": 2.81, "asymmetry": 0.08, "isotope": "2H", "quadrupole_coupling_size_MHz": 0.194, "highest_NQR_line_MHz": 0.149}, "H2": {"Vzz_1e21_V_per_m2": 2.91, "asymmetry": 0.07, "isotope": "2H", "quadrupole_coupling_size_MHz": 0.201, "highest_NQR_line_MHz": 0.154}, "H3": {"Vzz_1e21_V_per_m2": 2.85, "asymmetry": 0.07, "isotope": "2H", "quadrupole_coupling_size_MHz": 0.197, "highest_NQR_line_MHz": 0.151}, "H4": {"Vzz_1e21_V_per_m2": 2.77, "asymmetry": 0.04, "isotope": "2H", "quadrupole_coupling_size_MHz": 0.191, "highest_NQR_line_MHz": 0.145}, "H5": {"Vzz_1e21_V_per_m2": 2.73, "asymmetry": 0.08, "isotope": "2H", "quadrupole_coupling_size_MHz": 0.189, "highest_NQR_line_MHz": 0.145}, "H6": {"Vzz_1e21_V_per_m2": 2.87, "asymmetry": 0.07, "isotope": "2H", "quadrupole_coupling_size_MHz": 0.199, "highest_NQR_line_MHz": 0.153}, "H7": {"Vzz_1e21_V_per_m2": 2.63, "asymmetry": 0.11, "isotope": "2H", "quadrupole_coupling_size_MHz": 0.181, "highest_NQR_line_MHz": 0.141}, "H8": {"Vzz_1e21_V_per_m2": 2.8, "asymmetry": 0.06, "isotope": "2H", "quadrupole_coupling_size_MHz": 0.194, "highest_NQR_line_MHz": 0.148}, "H9": {"Vzz_1e21_V_per_m2": 2.63, "asymmetry": 0.07, "isotope": "2H", "quadrupole_coupling_size_MHz": 0.182, "highest_NQR_line_MHz": 0.14}, "H10": {"Vzz_1e21_V_per_m2": 2.81, "asymmetry": 0.1, "isotope": "2H", "quadrupole_coupling_size_MHz": 0.194, "highest_NQR_line_MHz": 0.15}, "H11": {"Vzz_1e21_V_per_m2": 2.66, "asymmetry": 0.07, "isotope": "2H", "quadrupole_coupling_size_MHz": 0.184, "highest_NQR_line_MHz": 0.141}, "S1": {"Vzz_1e21_V_per_m2": 15.9, "asymmetry": 0.31, "isotope": "33S", "quadrupole_coupling_size_MHz": 26.8, "highest_NQR_line_MHz": 13.6}, "S2": {"Vzz_1e21_V_per_m2": 15.6, "asymmetry": 0.32, "isotope": "33S", "quadrupole_coupling_size_MHz": 26.2, "highest_NQR_line_MHz": 13.3}, "F": {"Vzz_1e21_V_per_m2": 27.4, "asymmetry": 0.2}}}, "ground_state": {"method": "r²SCAN+rVV10", "program": "our DFT code", "energy_above_hull_meV_per_atom": 310, "magnetic_order": "none"}, "notes_on_the_results": {"notes": ["By Löwdin's projections, N1's p orbital along the axis of Vzz holds 1.48 electrons, and the two across it 1.14 each on average; N2's p orbital along the axis of Vzz holds 1.35 electrons, and the two across it 1.21 each on average; N3's p orbital along the axis of Vzz holds 1.49 electrons, and the two across it 1.13 each on average. These counts move charge from anions to cations, so they compare only between sites with like neighbours, and to about 0.03 electron. In our tests such counts followed large changes of a gradient, but not always those of about 10%.", "Where the asymmetry is near 1, Vzz's sign and axis say little.", "The remaining notes are on the crystal's structure and ground state.", "Its volume ends 6% smaller than in the measured structure from which it began. The calculation leaves out thermal and zero-point expansion.", "In our tests on crystals of molecules, so narrow a gap in r²SCAN+rVV10 was typically 40 to 50% narrower than HSE06's."]}, "run_times": {"this_property": ["Our DFT code, r²SCAN+rVV10 single point with electric field gradients (67 atoms, 72 k-points): 53 s on 16 vCPUs (Intel Xeon).", "Our DFT code, r²SCAN+rVV10 single point (67 atoms, 72 k-points): 41 s on 16 vCPUs (AMD EPYC).", "Together these used 25 vCPU-minutes."]}}